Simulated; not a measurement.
{"formula": "MgV4Ru5", "space_group": "P4/mmm", "property": "magnetic moments under pressure", "method": {"name": "r²SCAN, from cells of slightly less and more volume with the shape and atoms relaxed, at 0 K", "program": "dft", "known_error": "In our tests of r²SCAN on three strongly magnetic metals, the net moment's fall with pressure was within 12% of the measured one in two of them, but three times too small in YFe₂, and in 29 crystals whose d ln m/d ln V was 1 or more, another meta-GGA found no magnetic order in half, and typically differed by a factor of two in the rest."}, "caution": "The crystal's structure or ground state is in some doubt; see the notes after the results.", "values": {"log_moment_slope_with_log_volume": 5.38, "hydrostatic_bulk_modulus_GPa": 210}, "structure": {"cell": {"a": 2.994, "c": 15.288}, "sites": [["Mg", "1a", 0, 0, 0], ["V", "2g", 0, 0, 0.2006], ["V", "2g", 0, 0, 0.4011], ["Ru", "1d", 0.5, 0.5, 0.5], ["Ru", "2h", 0.5, 0.5, 0.1159], ["Ru", "2h", 0.5, 0.5, 0.3067]], "relaxed_in": "r²SCAN", "starting_structure": "a calculated one from the Alexandria database"}, "ground_state": {"method": "r²SCAN", "program": "dft", "energy_above_hull_meV_per_atom": 7, "magnetic_order": "ferromagnetic", "kind_of_order_is_decided_in_this_method": false}, "notes_on_the_results": {"notes": ["With 2% less and more volume (steps of 0.02 in ln V), and the shape and atoms relaxed, in the same magnetic order, the pressure changes by +4.44 and −3.98 GPa, which is a bulk modulus of 210 GPa. Each 1% of volume changes a by 0.29% and c by 0.41%.", "The integral of the spin density's size, which is 0.27 μB per atom, changes by −9.90% when squeezed and by +11.60% when stretched, so d ln m/d ln V is 5.38. The net moment changes by −0.084 and +0.101 μB per formula unit.", "The remaining notes are on the crystal's structure and ground state.", "The magnetic order is undecided, since the lowest states are too close to rank with confidence. DFT often gives a metal weak moments that the real one lacks, so this one's may not be real."]}, "run_times": {"this_property": ["r²SCAN relaxation in a fixed cell, 5 runs (10 atoms, 676 k-points, spin-polarised): from 23 s (2 steps) to 37 s (4 steps) on 16 vCPUs (AMD EPYC), summing to 2.5 min."]}}